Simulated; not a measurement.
{"formula": "Na5TiCl8", "space_group": "Cmmm", "property": "electric field gradients and quadrupole couplings", "method": {"name": "r²SCAN+U+rVV10 (U = 1.4 eV on Ti)", "program": "dft", "known_error": "In our tests on 74 crystals, none a known magnet or with a U, 83 quadrupole couplings lay typically 10% from the measured ones, but small ones can be far off, and in four salts with nearly degenerate d orbitals Fe's Mössbauer splittings were mostly 1.6 to 3 times too large."}, "notes": ["The gradients are for atoms at rest. Vzz is the tensor's principal value of largest size. A coupling is the size of eQVzz/h, for the isotope's tabulated quadrupole moment Q (Stone, IAEA, INDC(NDS)-0833, 2021). A site's number counts its element's sites in the structure's order.", "The gradients are those of the magnetic state, whose order, uneven filling of the orbitals or slight distortion can give a site a gradient or an asymmetry that the structure's symmetry forbids. Where it makes a site's atoms differ, the largest is given. An NQR line leaves out the hyperfine field of that order, which would split it.", "The remaining notes are on the crystal's structure and ground state.", "In our tests on five chlorides and bromides, the gap in r²SCAN with a U was up to 1.5 eV too narrow.", "r²SCAN+U+rVV10 can choose the wrong magnetic order, or give one to a crystal that really has none.", "A U can give moments to a compound with one d electron that really has none, as it does the metal SrVO₃, and VO₂, whose ions really pair."], "caution": "Some of these results are doubtful; see the notes after them.", "values": {"sites": {"Na1": {"Vzz_1e21_V_per_m2": -0.67, "asymmetry": 0.93, "isotope": "23Na", "quadrupole_coupling_size_MHz": 1.69, "highest_NQR_line_MHz": 0.962}, "Na2": {"Vzz_1e21_V_per_m2": 0.23, "asymmetry": 0.28, "isotope": "23Na", "quadrupole_coupling_size_MHz": 0.583, "highest_NQR_line_MHz": 0.296}, "Ti": {"Vzz_1e21_V_per_m2": 8.35, "asymmetry": 0.33, "isotope": "49Ti", "quadrupole_coupling_size_MHz": 49.8, "highest_NQR_line_MHz": 10.6}, "Cl1": {"Vzz_1e21_V_per_m2": -1.39, "asymmetry": 0.11, "Vzz_axis": "along b (towards a neighbouring Na)", "isotope": "35Cl", "quadrupole_coupling_size_MHz": 2.75, "highest_NQR_line_MHz": 1.38}, "Cl2": {"Vzz_1e21_V_per_m2": 5.27, "asymmetry": 0.33, "Vzz_axis": "along b (towards a neighbouring Ti)", "isotope": "35Cl", "quadrupole_coupling_size_MHz": 10.4, "highest_NQR_line_MHz": 5.3}, "Cl3": {"Vzz_1e21_V_per_m2": 6.38, "asymmetry": 0.28, "Vzz_axis": "towards a neighbouring Ti", "isotope": "35Cl", "quadrupole_coupling_size_MHz": 12.6, "highest_NQR_line_MHz": 6.38}}}, "structure": {"cell": {"a": 7.755, "b": 11.046, "c": 7.837}, "sites": [["Na", "2a", 0, 0, 0], ["Na", "8m", 0.25, 0.25, 0.2423], ["Ti", "2d", 0, 0, 0.5], ["Cl", "4i", 0, 0.2459, 0], ["Cl", "4j", 0, 0.2251, 0.5], ["Cl", "8o", 0.2242, 0, 0.2824]], "relaxed_in": "r²SCAN+U+rVV10 (U = 1.4 eV on Ti)", "starting_structure": "a calculated one, made by putting other elements into a structure from the Materials Project or the Crystallography Open Database and relaxing it with the learned potential PET-OMat"}, "ground_state": {"method": "r²SCAN+U+rVV10", "program": "dft", "energy_above_hull_meV_per_atom": 5, "magnetic_order": "ferromagnetic", "kind_of_order_is_decided_in_this_method": false}, "notes_on_the_results": {"notes": ["By Löwdin's projections, Cl1's p orbital along the axis of Vzz holds 1.95 electrons, and the two across it 1.92 each on average; Cl2's p orbital along the axis of Vzz holds 1.81 electrons, and the two across it 1.92 each on average; Cl3's p orbital along the axis of Vzz holds 1.79 electrons, and the two across it 1.91 each on average. These counts move charge from anions to cations, so they compare only between sites with like neighbours, and to about 0.03 electron. In our tests an imbalance of under 0.2 electron followed the gradient poorly.", "Where the asymmetry is near 1, Vzz's sign and axis say little.", "The remaining notes are on the crystal's structure and ground state.", "The magnetic order is undecided, since the lowest states are too close to rank with confidence.", "The gap depends on the order: in r²SCAN+U+rVV10 and on the same k-points, another state, with opposed spins and no net moment, has a gap that is 0.13 eV wider.", "The electrons with a U may settle in several states, and this is the lowest that a search found in this cell."]}, "run_times": {"this_property": ["r²SCAN+U+rVV10 single point with electric field gradients (14 atoms, 144 k-points, spin-polarised): 40 s on 16 vCPUs (Intel Xeon).", "r²SCAN+U+rVV10 single point (14 atoms, 144 k-points, spin-polarised): 32 s on 16 vCPUs (Intel Xeon).", "Together these used 19 vCPU-minutes."]}}